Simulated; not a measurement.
{"formula": "La2MoO6", "space_group": "C2/c", "property": "spin–orbit splittings at the band edges", "method": {"name": "r²SCAN with spin–orbit coupling", "program": "dft", "known_error": "In our tests on 11 semiconductors with no atom heavier than tellurium, r²SCAN's split-off energies were typically 5% under the measured ones (in Carrier and Wei, arXiv:cond-mat/0403409), while its gaps are usually too narrow, and its spin splittings have had only one test against measurement (Sakano et al., arXiv:1205.3005)."}, "notes": ["The bands, and so the gap, were made self-consistent with spin–orbit coupling, with no atom moved.", "The crystal has an inversion, which with time reversal keeps every level twofold, so no band's spins are split.", "Coordinates of k are in the reciprocal axes of the conventional cell.", "The remaining notes are on the crystal's structure and ground state.", "The gap in r²SCAN is typically 20 to 30% too narrow, by our tests."], "values": {"r²SCAN_gap_without_the_coupling_eV": 2.74, "r²SCAN_gap_with_the_coupling_eV": 2.73, "valence_top_at": "Γ", "conduction_bottom_at": "zone-boundary point k = (0.5, 0.5, −0.5)", "valence_spin_splitting_meV": 0, "valence_spin_splitting_coefficient_α_eV_Å": 0, "conduction_spin_splitting_meV": 0, "conduction_spin_splitting_coefficient_α_eV_Å": 0}, "measured": ["Measured on La2MoO6 (I-42m): band gap 3.65 eV (powder, absorption edge from reflection spectrum)."], "structure": {"cell": {"a": 17.03, "b": 11.637, "c": 5.641, "beta": 107.99}, "sites": [["La", "4e", 0, 0.1132, 0.25], ["La", "4e", 0, 0.6324, 0.25], ["La", "8f", 0.1722, 0.1166, 0.8853], ["Mo", "8f", 0.1533, 0.3561, 0.4414], ["O", "8f", 0.0753, 0.2402, 0.5894], ["O", "8f", 0.0823, 0.4619, 0.4818], ["O", "8f", 0.0932, 0.0144, 0.0785], ["O", "8f", 0.1075, 0.2784, 0.1528], ["O", "8f", 0.2262, 0.2987, 0.7243], ["O", "8f", 0.2284, 0.4432, 0.3626]], "relaxed_in": "r²SCAN", "starting_structure": "a guess, made by putting other elements into another crystal's structure, and relaxing or resizing it with learned potentials"}, "ground_state": {"method": "r²SCAN", "program": "dft", "energy_above_hull_meV_per_atom": 0, "magnetic_order": "none"}, "notes_on_the_results": {"notes": ["Without the coupling, neither edge is a threefold level that lies clear of the other bands, so no split-off energy is given."]}, "run_times": {"this_property": ["r²SCAN+SOC single point with band energies (36 atoms, 24 k-points, with a search for the band edges over many further k-points): 56 s on 16 vCPUs (AMD EPYC)."]}}